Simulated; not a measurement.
{"formula": "Rb3ScNp2O9", "space_group": "P-3m1", "property": "relaxed structure and formation energy", "method": {"name": "r²SCAN", "program": "dft", "known_error": "On compounds of Pa to Cm in our tests, with or without rVV10, it missed over 50 measured formation enthalpies by 0.07 to 0.08 eV per atom and 147 volumes by 2.2% on average."}, "notes": ["A learned potential took the relaxation's first steps, and DFT finished it. No distortion of lower symmetry was looked for, except any that an order of spins or orbitals brings, so the crystal may be unstable against one.", "The values with spin–orbit coupling rest on a further run, with no atom moved and the spins started along c. All the others leave it out. With Pa to Cm we haven't tested the coupling's effect on the formation energy against measurement, and it can differ much between functionals and between programs.", "The hull is built from a list of measured and predicted phases of these elements, in the same method. Most of those were relaxed by a learned potential and then loosely by DFT, which in a few left the potential's cell as it was.", "In our tests the cohesive energies of 22 transition metals missed by 0.4 eV per atom on average, and a compound carries its elements' errors in proportion.", "In our tests the cohesive energies of Th to Cm missed by up to 1 eV per atom.", "A label such as Rb1 counts that element's sites, in the structure's order.", "The formation energy is relative to bcc Rb, hcp Sc (ferromagnetic in r²SCAN, unlike the real metal; the moments lower that metal by about 40 meV per Sc atom), α-Np and O₂ molecules.", "Our list of phases has no other structure of this formula, so none was compared.", "A partly filled 5f shell has several states in r²SCAN, and a calculation can end in one that is up to 0.1 eV per atom above the lowest, with another gap and another ranking of the magnetic orders.", "The moments on neptunium are the spins alone, without the orbital moment, which opposes the spin and is usually as large or larger. The real moments on neptunium, and their order, may be quite different, or they may vanish.", "Neptunium has no stable isotope, so this crystal is radioactive.", "With spin–orbit coupling a gap in r²SCAN is usually too narrow, so it needn't be nearer the real one than the gap without.", "r²SCAN can choose the wrong magnetic order, or give one to a crystal that really has none."], "structure": {"cell": {"a": 5.958, "c": 7.305}, "sites": [["Rb", "1a", 0, 0, 0], ["Rb", "2d", "1/3", "2/3", 0.3366], ["Sc", "1b", 0, 0, 0.5], ["Np", "2d", "1/3", "2/3", 0.8256], ["O", "3e", 0.5, 0, 0], ["O", "6i", 0.1707, 0.8293, 0.6704]], "relaxed_in": "r²SCAN", "before_relaxation": {"source": "a calculated one from the Alexandria database", "space_group": "P-3m1", "cell": {"a": 6.015, "c": 7.374}, "sites": [["Rb", "1a", 0, 0, 0], ["Rb", "2d", "1/3", "2/3", 0.337], ["Sc", "1b", 0, 0, 0.5], ["Np", "2d", "1/3", "2/3", 0.8261], ["O", "3e", 0.5, 0, 0], ["O", "6i", 0.1709, 0.8291, 0.6707]]}}, "values": {"formation_energy_eV_per_atom": -2.92, "energy_above_hull_meV_per_atom": 43, "cohesive_energy_eV_per_atom": 5.62, "band_gap_eV": 1.98, "gap_is_direct": false, "least_direct_gap_eV": 1.99, "density_g_per_cm3": 6.8, "volume_Å3_per_atom": 14.97, "magnetic_order": "antiferromagnetic", "kind_of_order_is_decided_in_this_method": true, "net_moment_μB_per_formula_unit": 0.0, "formation_energy_with_spin_orbit_eV_per_atom": -2.954, "band_gap_with_spin_orbit_eV": 1.66, "dimensions_of_bonding": 3, "is_polar": false, "nearest_neighbours_Å": {"Np–O": 2.03, "Sc–O": 2.16, "Rb–O": 2.96}, "neighbours": {"Rb1": "12 O at 2.98 Å [RbO₁₂ cuboctahedron]", "Rb2": "12 O (3 at 2.96, 6 at 2.98 and 3 at 3.00 Å) [RbO₁₂ cuboctahedron]", "Sc": "6 O at 2.16 Å [ScO₆ octahedron]", "Np": "6 O (3 at 2.03 and 3 at 2.14 Å) [NpO₆ octahedron]", "O1": "2 Np at 2.14 Å (180° apart) and 4 Rb (2 at 2.98 and 2 at 3.00 Å)", "O2": "1 Np at 2.03 Å, 1 Sc at 2.16 Å and 4 Rb (1 at 2.96 and 3 at 2.98 Å)"}, "shortest_distances_of_other_pairs_Å": {"Rb–Np": 3.57, "Rb–Sc": 3.64}, "lowest_mixture_of_other_formulas": [{"formula": "Rb2NpO4", "space_group": "I4/mmm", "share_of_atoms": 0.467, "formation_energy_eV_per_atom": -2.708, "structure_is_from": "the Materials Project"}, {"formula": "Rb2Np2O7", "space_group": "Imma", "share_of_atoms": 0.367, "formation_energy_eV_per_atom": -2.879, "structure_is_by_analogy": true}, {"formula": "Sc2O3", "space_group": "Ia-3", "share_of_atoms": 0.167, "formation_energy_eV_per_atom": -3.857, "structure_is_from": "the Materials Project"}], "energy_above_that_mixture_meV_per_atom": 43}, "notes_on_the_results": {"notes": ["Through its 6 O, Sc shares corners with 6 Np. Through its 6 O, Np shares corners with 3 Sc and 3 Np (Np–O–Np 180°). That count leaves out Rb.", "The band gap is indirect, from K to Γ. The least direct gap lies at Γ. r²SCAN puts the filled 5f levels of neptunium too high and the empty ones too low, so the real gap may be much wider than r²SCAN's, as it was by 1.5 to 2 eV in our tests of three dioxides."]}, "run_times": {"relaxation_and_ground_state": ["The learned potential PET-OMat, first guess at the structure, which DFT may not use (15 atoms): 15 s on 4 vCPUs (Intel Xeon).", "r²SCAN single point, 6 runs: from 22 s (15 atoms, 4×4×4 k-mesh, light settings) to 70 s (30 atoms, 32 k-points, spin-polarised, light settings) on 4 vCPUs (Intel Xeon), summing to 4.4 min.", "r²SCAN single point, 14 runs (spin-polarised): from 11 s (15 atoms, 4×4×4 k-mesh, light settings) to 60 s (30 atoms, 32 k-points, light settings) on 16 vCPUs (Intel Xeon), summing to 6.9 min.", "r²SCAN relaxation (15 atoms, 4×4×4 k-mesh, spin-polarised, 4 steps): 14 s on 16 vCPUs (AMD EPYC).", "r²SCAN single point with band energies, 2 runs (15 atoms, 240 k-points, spin-polarised): 31 s (bands at 7 k-points) and 49 s (bands at 39 k-points) on 16 vCPUs (Intel Xeon).", "r²SCAN single point with band energies (15 atoms, 36 k-points, bands at 9 k-points, spin-polarised): 52 s on 4 vCPUs (Intel Xeon).", "r²SCAN+SOC single point with band energies, 2 runs (15 atoms, 36 k-points): 2.0 min (bands at 9 k-points) and 6.4 min (with a search for the band edges over many further k-points) on 16 vCPUs (Intel Xeon).", "Together these used 4.9 vCPU-hours."]}}